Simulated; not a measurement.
{"formula": "Ba4B11O20F", "space_group": "Cmc2_1", "property": "relaxed structure and ground state", "method": {"name": "optB86b-vdW", "program": "VASP 6.6.1", "in_general": "The crystal is relaxed with density functional theory in VASP, a plane-wave PAW code, using optB86b-vdW, a nonlocal van der Waals functional, with spin. DFT starts from a learned potential's guess (PET-MAD or PET-OMat) where that lies near the starting structure, and from the starting structure too where the guess goes far. A few collinear magnetic orders are tried wherever a moment survives, and the relaxation keeps the starting symmetry unless such an order lowers it. All this is at 0 K, for perfectly ordered crystals, without zero-point energy, spin–orbit coupling or a Hubbard U. VASP gives the energies, forces and stresses, and our own optimiser moves the atoms and the cell, with the stress corrected for the finite cutoff."}, "values": {"volume_Å3_per_atom": 12.07, "density_g_per_cm3": 3.85, "formation_energy_eV_per_atom": -2.835, "band_gap_eV": 5.03, "least_direct_gap_eV": 5.03, "magnetic_order": "none"}, "structure": {"cell": {"a": 18.878, "b": 10.679, "c": 8.621}, "sites": [["Ba", "4a", 0, 0.0889, 0], ["Ba", "4a", 0, 0.3229, 0.3797], ["Ba", "8b", 0.1735, 0.2519, 0.7164], ["B", "4a", 0, 0.3298, 0.7885], ["B", "8b", 0.0652, 0.4217, 0.0207], ["B", "8b", 0.1475, 0.2565, 0.1135], ["B", "8b", 0.1629, 0.1016, 0.3262], ["B", "8b", 0.1792, 0.0328, 0.0595], ["B", "8b", 0.1903, 0.4708, 0.0364], ["O", "4a", 0, 0.2388, 0.6792], ["O", "4a", 0, 0.4825, 0.0639], ["O", "8b", 0.0633, 0.3725, 0.8565], ["O", "8b", 0.0795, 0.3171, 0.1256], ["O", "8b", 0.1227, 0.4821, 0.5278], ["O", "8b", 0.1407, 0.1446, 0.0132], ["O", "8b", 0.1523, 0.0811, 0.4816], ["O", "8b", 0.1669, 0.0021, 0.2261], ["O", "8b", 0.1713, 0.2222, 0.2738], ["O", "8b", 0.203, 0.3429, 0.0466], ["O", "8b", 0.2443, 0.4433, 0.5341], ["F", "4a", 0, 0.0858, 0.2978]], "relaxed_in": "optB86b-vdW", "starting_structure": "a measured one from the Crystallography Open Database", "before_relaxation": {"space_group": "Cmc2_1", "cell": {"a": 18.811, "b": 10.715, "c": 8.603}, "sites": [["Ba", "4a", 0, 0.0865, 0], ["Ba", "4a", 0, 0.3266, 0.3717], ["Ba", "8b", 0.1743, 0.2508, 0.7132], ["B", "4a", 0, 0.3301, 0.7835], ["B", "8b", 0.0645, 0.4166, 0.0134], ["B", "8b", 0.1469, 0.2542, 0.1118], ["B", "8b", 0.1617, 0.0993, 0.3238], ["B", "8b", 0.1805, 0.0322, 0.059], ["B", "8b", 0.1903, 0.4664, 0.0361], ["O", "4a", 0, 0.2413, 0.6697], ["O", "4a", 0, 0.4785, 0.0554], ["O", "8b", 0.0621, 0.3686, 0.8509], ["O", "8b", 0.079, 0.3133, 0.1162], ["O", "8b", 0.1223, 0.4896, 0.5211], ["O", "8b", 0.143, 0.1431, 0.0106], ["O", "8b", 0.1534, 0.0794, 0.4788], ["O", "8b", 0.1665, 0.0025, 0.2238], ["O", "8b", 0.168, 0.2201, 0.2725], ["O", "8b", 0.2033, 0.3413, 0.0495], ["O", "8b", 0.2431, 0.4474, 0.5357], ["F", "4a", 0, 0.0881, 0.2976]]}}, "measured": ["Measured at an unlisted temperature: a = 18.811 Å, b = 10.715 Å and c = 8.603 Å (Wu et al., Journal of the American Chemical Society, 2013; COD 4119492). The relaxed volume is 0.2% larger. In the measured cell, the relaxed fractional coordinates put every atom within 0.09 Å of its measured place."], "notes_on_the_results": {"notes": ["Relaxed Ba₄B₁₁O₂₀F: space group Cmc2_1, 72 atoms in the primitive cell, 12.07 Å³ per atom, 3.85 g/cm³", "Neighbours: Ba1 has 2 F at 2.55 and 2.57 Å and 5 O (2 at 2.72, 2 at 3.06 and 1 at 3.20 Å) [4 more O at 3.40 to 3.48 Å]. Ba2 has 7 O (4 at 2.62 to 2.73 and 3 at 3.14 to 3.21 Å) and 1 F at 2.63 Å [4 more O at 3.47 to 3.53 Å]. Ba3 has 10 O at 2.72 to 3.29 Å [2 more O at 3.78 to 3.83 Å]. B1, B4 and B6 have 3 O at 1.35 to 1.41 Å. B2, B3 and B5 have 4 O at 1.44 to 1.51 Å. O1 has 1 B at 1.35 Å and 4 Ba (1 at 2.73, 1 at 3.20 and 2 at 3.29 Å). O2, O3, O7, O8 and O11 have 2 B at 1.37 to 1.51 Å (116 to 127° apart) and 1 Ba at 2.62 to 2.90 Å. O4 has 2 B at 1.44 and 1.46 Å (118° apart) and 2 Ba at 2.66 and 3.06 Å. O5 and O10 have 2 B at 1.37 to 1.51 Å (115 to 120° apart) and 2 Ba at 2.93 to 3.14 Å. O6 has 2 B at 1.45 and 1.48 Å (117° apart) and 2 Ba at 2.72 and 2.87 Å. O9 has 2 B at 1.37 and 1.50 Å (120° apart) and 1 Ba at 2.98 Å. F has 3 Ba (1 at 2.55, 1 at 2.57 and 1 at 2.63 Å). The shortest Ba–B distance is 3.15 Å.", "DFT ends in this structure both from the starting structure and from a learned potential's guess.", "Formation energy: −2.835 eV per atom, from bcc Ba (space group Im-3m), α-rhombohedral B (space group R-3m), O₂ molecules and F₂ molecules.", "Magnetism: no moments survive from a start with parallel spins.", "Band gap (optB86b-vdW): 5.03 eV, direct, at Γ. The valence bands are as high at a point near k = (0, 0, 0.28), to within 0.01 eV. Here k is in the reciprocal axes of the conventional cell."]}, "run_times": {"this_calculation": ["The learned potential PET-MAD, first guess at the structure, which DFT may not use (72 atoms): 32 s on 4 vCPUs (AMD EPYC).", "VASP, optB86b-vdW single point, 3 runs (72 atoms): from 5.8 min (9 k-points, spin-polarised, light settings) to 13 min (36 k-points) on 32 vCPUs, summing to 24 min.", "The learned potential PET-OMat, finite-difference Hessian to precondition DFT's relaxation, 2 runs (72 atoms): 24 to 31 s each on 4 vCPUs (Intel Xeon).", "VASP, optB86b-vdW relaxation, 2 runs (72 atoms): 21 min (6 k-points, 5 steps) and 29 min (9 k-points, 6 steps) on 32 vCPUs.", "VASP, optB86b-vdW single point with band energies (72 atoms, 16 k-points, bands at 51 k-points): 28 min on 32 vCPUs (Intel Xeon).", "Together these used 54 vCPU-hours."]}}